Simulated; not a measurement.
{"formula": "MgFe2F6", "space_group": "Pnnm", "property": "Bader charges", "method": {"name": "r²SCAN+U (U = 2.5 eV on Fe), with Bader's analysis of the density", "program": "our DFT code", "known_error": "In our tests on over 100 crystals, our DFT code's and VASP's mean charges of an element differed by 0.01 e in the median, and by about 0.3 e at most, in perchlorates, where our DFT code's match a calculation with all the electrons."}, "notes": ["A Bader charge is not an oxidation state: in a salt it's usually smaller, and in an alloy it also counts how the atoms share the space.", "Our own script averages the atoms' charges, and gives any maximum of the density on a bond between two like atoms of a non-metal or metalloid to those atoms.", "The remaining notes are on the crystal's structure and ground state.", "In our tests on five chlorides and bromides, the gap in r²SCAN with a U was up to 1.5 eV too narrow. We have tested no fluoride, whose gap may be several eV too narrow.", "r²SCAN+U can choose the wrong magnetic order, or give one to a crystal that really has none."], "values": {"mean_charges_e": {"Mg": 1.79, "Fe": 1.61, "F": -0.83}, "mean_basin_volumes_Å3": {"Mg": 4.5, "Fe": 9.9, "F": 14.7}}, "structure": {"cell": {"a": 4.854, "b": 5.401, "c": 8.574}, "sites": [["Mg", "2a", 0, 0, 0], ["Fe", "4f", 0, 0.5, 0.1882], ["F", "4g", 0.1958, 0.32, 0], ["F", "8h", 0.2223, 0.8417, 0.168]], "relaxed_in": "r²SCAN+U (U = 2.5 eV on Fe)", "starting_structure": "a calculated one from the Alexandria database"}, "ground_state": {"method": "r²SCAN+U", "program": "our DFT code", "energy_above_hull_meV_per_atom": 55, "magnetic_order": "antiferromagnetic"}, "run_times": {"this_property": ["Our DFT code, r²SCAN+U single point with Bader charges (18 atoms, 180 k-points, spin-polarised): 37 s on 16 vCPUs (AMD EPYC)."]}}